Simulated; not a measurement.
{"formula": "RbK2ScI6", "space_group": "R3", "property": "electric field gradients and quadrupole couplings", "method": {"name": "r²SCAN+rVV10", "program": "dft", "known_error": "In our tests on 74 crystals, 83 quadrupole couplings of various elements lay typically 10% from the measured ones, and within 25% four times in five, though small ones can be far off."}, "notes": ["The gradients are for atoms at rest. Vzz is the tensor's principal value of largest size. A coupling is the size of eQVzz/h, for the isotope's tabulated quadrupole moment Q (Stone, IAEA, INDC(NDS)-0833, 2021). A site's number counts its element's sites in the structure's order.", "Spin–orbit coupling is left out, which can move the gradients at and beside I. In our tests it moved some heavy elements' by next to nothing, and Bi's in Bi₂Se₃ by over half.", "The remaining notes are on the crystal's structure and ground state.", "The gap of a halide in r²SCAN+rVV10 is typically 25 to 35% too narrow, by our tests.", "With spin–orbit coupling a gap in r²SCAN+rVV10 is usually too narrow, so it needn't be nearer the real one than the gap without."], "structure": {"cell": {"a": 8.542, "c": 21.553}, "sites": [["Rb", "3a", 0, 0, 0], ["K", "3a", 0, 0, 0.1999], ["K", "3a", 0, 0, 0.7158], ["Sc", "3a", 0, 0, 0.5093], ["I", "9b", 0.0119, 0.7337, 0.5896], ["I", "9b", 0.0718, 0.3701, 0.1001]], "relaxed_in": "r²SCAN+rVV10", "starting_structure": "a calculated one from the Alexandria database"}, "values": {"sites": {"Rb": {"Vzz_1e21_V_per_m2": 1.07, "asymmetry": 0.0, "isotope": "87Rb", "quadrupole_coupling_size_MHz": 3.46, "highest_NQR_line_MHz": 1.73}, "K1": {"Vzz_1e21_V_per_m2": 1.03, "asymmetry": 0.0, "isotope": "39K", "quadrupole_coupling_size_MHz": 1.5, "highest_NQR_line_MHz": 0.75}, "K2": {"Vzz_1e21_V_per_m2": 0.33, "asymmetry": 0.0, "isotope": "39K", "quadrupole_coupling_size_MHz": 0.477, "highest_NQR_line_MHz": 0.239}, "Sc": {"Vzz_1e21_V_per_m2": -0.07, "asymmetry": 0.0, "isotope": "45Sc", "quadrupole_coupling_size_MHz": 0.37, "highest_NQR_line_MHz": 0.079}, "I1": {"Vzz_1e21_V_per_m2": 20.1, "asymmetry": 0.2, "Vzz_axis": "towards a neighbouring Sc", "isotope": "127I", "quadrupole_coupling_size_MHz": 334, "highest_NQR_line_MHz": 99.5}, "I2": {"Vzz_1e21_V_per_m2": 20.8, "asymmetry": 0.22, "Vzz_axis": "towards a neighbouring Sc", "isotope": "127I", "quadrupole_coupling_size_MHz": 346, "highest_NQR_line_MHz": 103}}}, "ground_state": {"method": "r²SCAN+rVV10", "program": "dft", "energy_above_hull_meV_per_atom": 49, "magnetic_order": "none"}, "notes_on_the_results": {"notes": ["By Löwdin's projections, I1's p orbital along the axis of Vzz holds 1.76 electrons, and the two across it 1.91 each on average; I2's p orbital along the axis of Vzz holds 1.76 electrons, and the two across it 1.91 each on average. These counts move charge from anions to cations, so they compare only between sites with like neighbours, and to about 0.03 electron. In our tests an imbalance of under 0.2 electron followed the gradient poorly."]}, "run_times": {"this_property": ["r²SCAN+rVV10 single point with electric field gradients (10 atoms, 98 k-points): 50 s on 4 vCPUs (Intel Xeon).", "r²SCAN+rVV10 single point (10 atoms, 98 k-points): 75 s on 4 vCPUs (Intel Xeon).", "Together these used 8.3 vCPU-minutes."]}}